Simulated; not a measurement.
{"series": "N(CH3)3* + O* → CH3N(CH2)CH3* + OH*, on the clean faces of conductors", "what_changes": "the face", "about": "These values are gathered from the members' own records, and the series may have further members that aren't given here. A pair of members is compared in the methods that have both. The methods disagree on it if two put it in opposite orders, each by more than any stated margin, and it's otherwise too close to tell if one is within that margin. Signs are counted likewise. A percentage is null where the mean size is within the margin. Agreement between methods doesn't show that they're right.", "quantities": [{"quantity": "the reaction's energy, in eV", "methods_and_checks": ["Plane-wave PAW DFT. rev-vdW-DF2 made the structures and vibrations, from starts that learned potentials proposed, and r²SCAN+rVV10, optB88-vdW and RPBE are single points on those structures. optB88-vdW is close kin to rev-vdW-DF2, so their agreement shows little, and RPBE has no dispersion, so it binds large fragments too weakly. A star marks what is adsorbed. Each fragment is alone in its cell on a clean face, where a film that grows is crowded and rough. Energies are electronic, with no zero-point energy unless they say so. Against 9 binding energies of H, O and small molecules on Ru, Rh and Ir, derived from measurements, the mean absolute error was 0.33 eV (29% of the mean size) in rev-vdW-DF2, 0.49 (43%) in r²SCAN+rVV10, 0.33 (29%) in optB88-vdW and 0.29 (25%) in RPBE. In rev-vdW-DF2, all of them were too strong. RPBE's error is mostly that of NH₃ and two alkanes, which it binds too weakly or not at all. In rev-vdW-DF2, 7 differences between them of over 0.2 eV (0.61 on average) were 25% off, and 100% had the right sign. So rev-vdW-DF2 missed our pass mark (0.2 eV and 25%, with differences under 50% off and 85% right in sign). Trends between faces are barely tested. No measured case had a halogen, a precursor or a large ligand, or was on Mo or a compound."], "members": [{"member": "Mo(110)", "rev-vdW-DF2": 0.37, "r²SCAN+rVV10": 0.33, "optB88-vdW": 0.49, "RPBE": 0.61}, {"member": "Ru(0001)", "rev-vdW-DF2": 0.33, "r²SCAN+rVV10": 0.33, "optB88-vdW": 0.46, "RPBE": 0.52}, {"member": "W(110)", "rev-vdW-DF2": 0.44, "r²SCAN+rVV10": 0.35, "optB88-vdW": 0.57, "RPBE": 0.65}], "agreement": {"margin": 0.05, "all methods but RPBE": {"on_each_member's_sign": {"agree": 3, "disagree": 0}, "on_each_pair's_order": {"agree": 0, "disagree": 0, "too_close_to_tell": 3}}, "all methods": {"on_each_member's_sign": {"agree": 3, "disagree": 0}, "on_each_pair's_order": {"agree": 0, "disagree": 0, "too_close_to_tell": 3}}, "r²SCAN+rVV10 against rev-vdW-DF2": {"on_each_member's_sign": {"agree": 3, "disagree": 0}, "on_each_pair's_order": {"agree": 0, "disagree": 0, "too_close_to_tell": 3}, "mean_difference": -0.0433, "mean_absolute_difference_as_percent_of_the_mean_size": 11.4, "mean_absolute_difference_in_changes_between_members_as_percent_of_their_mean_size": 81.8}, "optB88-vdW against rev-vdW-DF2": {"on_each_member's_sign": {"agree": 3, "disagree": 0}, "on_each_pair's_order": {"agree": 2, "disagree": 0, "too_close_to_tell": 1}, "mean_difference": 0.127, "mean_absolute_difference_as_percent_of_the_mean_size": 33.3, "mean_absolute_difference_in_changes_between_members_as_percent_of_their_mean_size": 9.1}, "RPBE against rev-vdW-DF2": {"on_each_member's_sign": {"agree": 3, "disagree": 0}, "on_each_pair's_order": {"agree": 1, "disagree": 0, "too_close_to_tell": 2}, "mean_difference": 0.213, "mean_absolute_difference_as_percent_of_the_mean_size": 56.1, "mean_absolute_difference_in_changes_between_members_as_percent_of_their_mean_size": 45.5}}}, {"quantity": "the barrier, as the rise from the reactants to the highest of them, the top and the products, in eV", "methods_and_checks": ["Plane-wave PAW DFT. rev-vdW-DF2 made the structures and vibrations, from starts that learned potentials proposed, and r²SCAN+rVV10, optB88-vdW and RPBE are single points on those structures. optB88-vdW is close kin to rev-vdW-DF2, so their agreement shows little, and RPBE has no dispersion, so it binds large fragments too weakly. A star marks what is adsorbed. Each fragment is alone in its cell on a clean face, where a film that grows is crowded and rough. Energies are electronic, with no zero-point energy unless they say so. Against 15 barriers of small molecules on Ru, Rh, Ir and NiAl, derived from measurements (three are those of functionals that match molecular beams, one of them RPBE), the mean absolute error was 0.41 eV (46% of the mean size) in rev-vdW-DF2, 0.50 (55%) in r²SCAN+rVV10, 0.35 (39%) in optB88-vdW and 0.16 (18%) in RPBE. On average rev-vdW-DF2 put the 7 from the gas 0.56 eV (77%) too low, the 5 splittings on the surface 0.29 eV (31%) too low and the 3 recombinations 0.28 eV (22%) too high. In rev-vdW-DF2, 29 differences between them of over 0.2 eV (0.87 on average) were 58% off, and 86% had the right sign. So rev-vdW-DF2 missed our pass mark (0.2 eV and 25%, with differences under 50% off and 85% right in sign). RPBE met it. Trends between faces are barely tested. No measured case had a halogen, a precursor or a large ligand, or was on Mo or a silicide."], "members": [{"member": "Mo(110)", "rev-vdW-DF2": 1.37, "r²SCAN+rVV10": 1.4, "optB88-vdW": 1.46, "RPBE": 1.59}, {"member": "Ru(0001)", "rev-vdW-DF2": 1.54, "r²SCAN+rVV10": 1.58, "optB88-vdW": 1.65, "RPBE": 1.7}, {"member": "W(110)", "rev-vdW-DF2": 1.4, "r²SCAN+rVV10": 1.47, "optB88-vdW": 1.49, "RPBE": 1.57}], "agreement": {"margin": 0.05, "all methods but RPBE": {"on_each_member's_sign": {"agree": 3, "disagree": 0}, "on_each_pair's_order": {"agree": 2, "disagree": 0, "too_close_to_tell": 1}}, "all methods": {"on_each_member's_sign": {"agree": 3, "disagree": 0}, "on_each_pair's_order": {"agree": 2, "disagree": 0, "too_close_to_tell": 1}}, "r²SCAN+rVV10 against rev-vdW-DF2": {"on_each_member's_sign": {"agree": 3, "disagree": 0}, "on_each_pair's_order": {"agree": 2, "disagree": 0, "too_close_to_tell": 1}, "mean_difference": 0.0467, "mean_absolute_difference_as_percent_of_the_mean_size": 3.2, "mean_absolute_difference_in_changes_between_members_as_percent_of_their_mean_size": 23.5}, "optB88-vdW against rev-vdW-DF2": {"on_each_member's_sign": {"agree": 3, "disagree": 0}, "on_each_pair's_order": {"agree": 2, "disagree": 0, "too_close_to_tell": 1}, "mean_difference": 0.0967, "mean_absolute_difference_as_percent_of_the_mean_size": 6.7, "mean_absolute_difference_in_changes_between_members_as_percent_of_their_mean_size": 11.8}, "RPBE against rev-vdW-DF2": {"on_each_member's_sign": {"agree": 3, "disagree": 0}, "on_each_pair's_order": {"agree": 2, "disagree": 0, "too_close_to_tell": 1}, "mean_difference": 0.183, "mean_absolute_difference_as_percent_of_the_mean_size": 12.8, "mean_absolute_difference_in_changes_between_members_as_percent_of_their_mean_size": 35.3}}}]}